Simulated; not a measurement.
{"formula": "Ga3AlN4", "space_group": "P-43m", "property": "point defect", "of": {"defect": "interstitial N"}, "method": {"name": "r²SCAN supercell at one k-point, searched from several starting structures in PBEsol, relaxed in VASP, given its energies by single points in our DFT code, corrected for its size, and set against HSE06's band edges", "program": "VASP 6.6.1 for the supercells' structures, with our DFT code for their energies, our DFT code for the band edges and the permittivity, and pydefect 0.10.1 for the correction", "known_error": "This sort of defect wasn't checked systematically, but donors' levels deeper than 0.1 eV were 0.4 eV from measured ones on average, and anion vacancies' 0.6 eV; formation energies were 0.5 eV off for Schottky and Frenkel pairs, nearly all in halides, and a like calculation of neutral oxygen vacancies was 0.8 eV off. All those tests but the oxygen vacancies' had VASP's energies for the supercells, and not our DFT code's. The cells weren't relaxed again in our DFT code, which would usually change the energies only slightly. A capture's relaxation and emission peak are more sensitive to that."}, "notes": ["N₂ is taken as no richer than at 1000 K and 1 bar, and all else is at 0 K.", "The remaining notes are on the crystal's structure and ground state.", "The gap in r²SCAN is typically 20 to 30% too narrow, by our tests."], "caution": "Some of these results are doubtful; see the notes after them.", "values": {"host_band_gap_eV": 3.63, "stable_charges": [3, 2, 1, 0, -1], "further_charges_may_be_stable": true, "transition_levels": [{"charges": "+3/+2", "above_valence_band_eV": 0.05, "below_conduction_band_eV": 3.58}, {"charges": "+2/+1", "above_valence_band_eV": 0.58, "below_conduction_band_eV": 3.05}, {"charges": "+1/0", "above_valence_band_eV": 2.38, "below_conduction_band_eV": 1.25}, {"charges": "0/-1", "above_valence_band_eV": 2.69, "below_conduction_band_eV": 0.94}], "formation_energy_with_fermi_level_at_valence_band_top_eV": {"+3": 3.02, "+2": 3.07, "+1": 3.65, "0": 6.03, "-1": 8.72}, "formation_energy_with_fermi_level_in_mid_gap_eV": 5.46, "growth_for_these_energies": {"favours_the_defect": "most", "chemical_potentials_from_elements_at_0_K_eV": {"N": -1.03}, "in_equilibrium_with": ["the phases into which the crystal would decompose, in its place", "N₂ gas at 1000 K and 1 bar"]}, "opposite_growth": {"chemical_potentials_from_elements_at_0_K_eV": {"N": -1.31}, "in_equilibrium_with": ["the phases into which the crystal would decompose, in its place", "elemental Ga", "solid AlN from the Materials Project"], "adds_to_formation_energy_eV": 0.28}, "unpaired_electrons": {"+3": 0, "+2": 1, "+1": 2, "0": 1, "-1": 0}, "capture_of_a_carrier": {"charge_before": 0, "captures": "hole", "zero_phonon_line_eV": 2.38, "relaxation_energy_eV": 1.48, "mean_phonon_energy_meV": 67, "huang_rhys_factor": null, "classical_barrier_to_nonradiative_capture_eV": 0.14, "emission_peak_if_radiative_eV": 0.9, "emission_width_at_300_K_eV": 0.8}}, "structure": {"cell": {"a": 4.466}, "sites": [["Ga", "3c", 0, 0.5, 0.5], ["Al", "1a", 0, 0, 0], ["N", "4e", 0.2447, 0.2447, 0.2447]], "relaxed_in": "r²SCAN", "starting_structure": "a calculated one from the Open Quantum Materials Database"}, "ground_state": {"method": "r²SCAN", "program": "our DFT code", "energy_above_hull_meV_per_atom": 12, "magnetic_order": "none"}, "notes_on_the_results": {"notes": ["Charges from +3 to −3 were calculated, in a supercell of 72 atoms whose images lie 10.0 Å apart. There, at one mean-value k-point, away from Γ, VASP relaxed 24 defect structures with PBEsol, and then, with r²SCAN, the best at each charge that the defect held. A relaxation stops, often at its first step in the second functional, once it is predicted to gain under 4 meV more in the first or 8 meV in the second, and that gain is counted. One that runs out of steps may have up to 50 meV left. The size correction (after Kumagai and Oba) uses a static permittivity of 9.4.", "Aligned by the mean electrostatic potential, HSE06's valence-band top lies 0.59 eV below r²SCAN's, and its conduction-band bottom 0.24 eV above r²SCAN's, whose gap is 2.80 eV with the supercell's settings. Unless it is said below, a deep level stays put while those edges move, so its depth changes by that edge's shift.", "The formation energies and levels are from single points in our DFT code with r²SCAN, at the same k-point, on the structures that VASP relaxed: the perfect cell's and the defect's at charges of +3, +2, +1, 0, −1, −2 and −3. The elements' energies are our DFT code's too, as the chemical potentials are. The structures, the spins, the orbitals that decide which states count and the relaxation that follows a capture are VASP's. So are r²SCAN's own gap and band edges above.", "At a charge of −1, it has 1 N at 1.51 Å and 1 Ga at 1.81 Å, and one N atom has moved 0.8 Å away from it. At a charge of 0, with one unpaired electron and 78% of the atoms' spin on two N, it has 1 N at 1.38 Å. At a charge of +1, with two unpaired electrons and 77% of the atoms' spin on two N, it has 1 N at 1.29 Å. At a charge of +2, with one unpaired electron and 79% of the atoms' spin on two N, it has 1 N at 1.21 Å. At a charge of +3, it has 1 N at 1.15 Å.", "These energies put the crystal 12 meV per atom above its competing phases of other formulas, which is within the functional's error, so it is taken as level with them, which narrows the chemical potentials' range or fixes them. From its element at 0 K, whatever else that would form, it costs 1.03 eV less.", "At a charge of 0 the defect can capture a hole from the valence-band top, which frees 2.38 eV. The atoms then move, and give 1.48 eV to phonons, so the emission peaks at 0.90 eV. Of that relaxation, 0.19 eV is the correction for the cell's size, mostly for the ions' polarisation beyond it. The motion and its forces are only those within the cell. By the forces that set off that motion, the phonons' mean energy is 67 meV, and so the Huang–Rhys factor is 22. That makes the band 0.74 eV wide at half its height in the cold, and 0.80 eV at 300 K. The two states' parabolas cross 0.14 eV up, which is the classical barrier to capture without light. Any error in HSE06's gap passes into these energies. Stiff modes rule the phonons' mean energy, and far softer ones may rule the atoms' motion, so that Huang–Rhys factor can't be trusted. In our tests in GaN, this method's emission peaks were 0.15 to 0.9 eV too low.", "That near the valence-band top, and at so high a charge, (+3/+2) may not lie in the gap at all, given the error of the correction for the cell's size. The search stops at a charge of +3, though the defect has more electrons to lose. So a level may be missing, and the formation energy too high where the Fermi level is low.", "With the Fermi level at the valence-band top, the formation energy is 14.03 eV at a charge of −2 and 17.94 eV at −3. By these runs those charges are never stable, and in a larger cell the defect may not keep them.", "The size correction reaches 2.2 eV, so the energy at a charge of +3 is less sure. The level (+3/+2) lies inside r²SCAN's own valence band, and would leave the gap if it moved with that edge to HSE06's. The level (+2/+1) lies inside r²SCAN's own valence band, and would leave the gap if it moved with that edge to HSE06's. Each charge's spin was chosen in PBEsol, at a k-point that splits degenerate levels, so a higher one may be the true one. Only its likeliest places were calculated, so a lower one may have been missed. Only the nearest neighbours are listed, so longer bonds may be left out. HSE06 often makes so wide a gap too narrow, by a few tenths of an eV or, in the widest, by over 2 eV, so levels may lie further from one edge or both than is given, and one just inside the true gap may be missed. The edges' error also passes into the formation energies of charged states, and of those with a shallow or localised carrier.", "The remaining notes are on the crystal's structure and ground state.", "Another structure of this formula, one from the Materials Project in space group Pm, lies 8 meV per atom below the crystal."]}, "run_times": {"this_property": ["Our DFT code, r²SCAN single point, 9 runs: from 5 s (8 atoms, 5×5×5 k-mesh) to 81 s (73 atoms, 1 k-point, spin-polarised, charged cell) on 4 vCPUs, summing to 7.8 min.", "Our DFT code, HSE06 single point (8 atoms, 5×5×5 k-mesh): 6 s on 16 vCPUs (AMD EPYC).", "Our DFT code, r²SCAN single point with band energies (8 atoms, 256 k-points, bands at 4 k-points): 6 s on 4 vCPUs (AMD EPYC).", "Our DFT code, r²SCAN DFPT Γ-point phonons, permittivity and Born charges with their ground state (8 atoms, 256 k-points, further k-points of its own for the field's response): 11 s on 16 vCPUs (AMD EPYC).", "pydefect, finite-size charge corrections, 30 runs: 2 to 3 s each on 4 vCPUs (AMD EPYC), summing to 63 s.", "Its runs, timed or not, include those on the perfect crystal, and any on an element, but not those behind its hull of competing phases."]}}